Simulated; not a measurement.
{"series": "Permittivity and gap: rutile TiO₂ with 2 Al for Ti and 1 O vacancy in 16 formula units, in the lowest arrangement found, as a (hkl) film at +2% biaxial strain", "what_changes": "the film's plane", "about": "These values are gathered from the members' own records, and the series may have further members that aren't given here. A pair of members is compared in the methods that have both. The methods disagree on it if two put it in opposite orders, each by more than any stated margin, and it's otherwise too close to tell if one is within that margin. Signs are counted likewise. A percentage is null where the mean size is within the margin. Agreement between methods doesn't show that they're right.", "quantities": [{"quantity": "1000 over the static permittivity normal to the film", "methods_and_checks": ["DFT in VASP at 0 K, in small ordered cells, from structures that the learned potential PET-MAD proposed. Each functional has its own relaxations. A ferroelectric cell's permittivity is that of one frozen domain. So a dopant or strain that makes it more polar can lower it here, and yet raise it at room temperature, by bringing the Curie point nearer. No such permittivity has a check against measurements. Of the checks against measurements that bear on such cells, r²SCAN+rVV10 passed 1 and missed 4, as the members' records say. It missed the check of changes with doping and alloying. A doped cell is one arrangement in one shape of cell, either of which can decide the sign of a change. Undoped rutile TiO₂ is much too soft here. Its permittivity in r²SCAN+rVV10 is about 270 along a and 440 along c, against a measured 90 and 167 at room temperature, and 115 and 251 at 4 K (Samara and Peercy). So it probably turns polar too readily with strain or dopants. In PBEsol even the stress-free crystal distorts, by its vibration at (½, ½, ¼), which the real one doesn't."], "members": [{"note": "Its own record lists a doubt."}, {"note": "Its own record lists a doubt.", "r²SCAN+rVV10": 12.4, "PBEsol": 13.0, "LDA": 13.3}, {"note": "Its own record lists a doubt."}, {"note": "Its own record lists a doubt."}]}, {"quantity": "1000 over the mean static permittivity", "methods_and_checks": ["DFT in VASP at 0 K, in small ordered cells, from structures that the learned potential PET-MAD proposed. Each functional has its own relaxations. A ferroelectric cell's permittivity is that of one frozen domain. So a dopant or strain that makes it more polar can lower it here, and yet raise it at room temperature, by bringing the Curie point nearer. No such permittivity has a check against measurements. Of the checks against measurements that bear on such cells, r²SCAN+rVV10 passed 1 and missed 4, as the members' records say. It missed the check of changes with doping and alloying. A doped cell is one arrangement in one shape of cell, either of which can decide the sign of a change. Undoped rutile TiO₂ is much too soft here. Its permittivity in r²SCAN+rVV10 is about 270 along a and 440 along c, against a measured 90 and 167 at room temperature, and 115 and 251 at 4 K (Samara and Peercy). So it probably turns polar too readily with strain or dopants. In PBEsol even the stress-free crystal distorts, by its vibration at (½, ½, ¼), which the real one doesn't."], "members": [{"note": "Its own record lists a doubt.", "r²SCAN+rVV10": 4.0}, {"note": "Its own record lists a doubt.", "r²SCAN+rVV10": 9.9, "PBEsol": 11.4, "LDA": 9.0}, {"note": "Its own record lists a doubt."}, {"note": "Its own record lists a doubt."}]}, {"quantity": "the permittivity between fields of ±1 MV/cm normal to the film", "methods_and_checks": ["DFT in VASP at 0 K, in small ordered cells, from structures that the learned potential PET-MAD proposed. Each functional has its own relaxations. Of the checks against measurements that bear on such cells, r²SCAN+rVV10 passed none and missed 1, as the members' records say. A doped cell is one arrangement in one shape of cell, either of which can decide the sign of a change."], "members": [{"note": "The field switches it in every functional. Its own record lists a doubt."}, {"note": "Its own record lists a doubt.", "r²SCAN+rVV10": 81.1, "PBEsol": 77.6, "LDA": 75.6}, {"note": "The field switches it in every functional. Its own record lists a doubt."}, {"note": "Its own record lists a doubt."}]}, {"quantity": "the gap, in eV", "methods_and_checks": ["DFT in VASP at 0 K, in small ordered cells, from structures that the learned potential PET-MAD proposed. Each functional has its own relaxations, but for the hybrids and any G₀W₀, which are on the r²SCAN+rVV10 structures. Of the checks against measurements that bear on such cells, HSE06 passed 1 and missed none, as the members' records say. A doped cell is one arrangement in one shape of cell, either of which can decide the sign of a change."], "members": [{"note": "Its own record lists a doubt.", "r²SCAN+rVV10": 2.36, "PBEsol": 2.1, "LDA": 1.95, "HSE06": 3.54, "dielectric-dependent hybrid": 3.38}, {"note": "Its own record lists a doubt.", "r²SCAN+rVV10": 2.41, "PBEsol": 2.08, "LDA": 1.99, "dielectric-dependent hybrid": 3.4}, {"note": "Its own record lists a doubt.", "r²SCAN+rVV10": 2.4, "PBEsol": 2.09, "LDA": 1.99, "dielectric-dependent hybrid": 3.44}, {"note": "Its own record lists a doubt.", "r²SCAN+rVV10": 2.32, "PBEsol": 1.99, "HSE06": 3.51, "dielectric-dependent hybrid": 3.33}]}]}